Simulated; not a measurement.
{"formula": "RbRhVCl6", "space_group": "P312", "property": "band gap", "method": {"name": "HSE06, without phonons or spin–orbit coupling", "program": "dft", "known_error": "In our tests on 44 magnetic insulators of 3d metals, HSE06 missed the measured gap, mostly an edge of absorption, by 0.7 eV on average, and was usually too wide."}, "notes": ["The least direct gap is taken within one spin.", "HSE06 can hold up moments and open a false gap in a compound that is really a metal, as many with one d electron or a mixed valence are.", "The remaining notes are on the crystal's structure and ground state.", "r²SCAN+U+rVV10 can choose the wrong magnetic order, or give one to a crystal that really has none."], "caution": "The crystal's structure or ground state is in some doubt; see the notes after the results.", "values": {"band_gap_eV": 1.98, "gap_type": "indirect, but nearly direct", "valence_top_at": "M", "conduction_bottom_at": "L", "least_direct_gap_eV": 2.01, "least_direct_gap_at": "L", "sizes_of_the_largest_moments_within_atomic_spheres_μB": {"V": 2.47}}, "structure": {"cell": {"a": 6.218, "c": 7.369}, "sites": [["Rb", "1a", 0, 0, 0], ["Rh", "1d", "1/3", "2/3", 0.5], ["V", "1f", "2/3", "1/3", 0.5], ["Cl", "6l", 0.0147, 0.366, 0.3162]], "relaxed_in": "r²SCAN+U+rVV10 (U = 1 eV on V)", "starting_structure": "a calculated one from the Alexandria database"}, "ground_state": {"method": "r²SCAN+U+rVV10", "program": "dft", "energy_above_hull_meV_per_atom": 44, "band_gap_eV": 1.09, "magnetic_order": "ferromagnetic", "kind_of_order_is_decided_in_this_method": false}, "notes_on_the_results": {"notes": ["Both edges belong to the majority spin.", "The remaining notes are on the crystal's structure and ground state.", "The magnetic order is undecided, since the lowest states are too close to rank with confidence."]}, "run_times": {"this_property": ["HSE06 single point with band energies (9 atoms, 48 k-points, bands at 3 k-points, spin-polarised): 51 s on 16 vCPUs (Intel Xeon)."]}}